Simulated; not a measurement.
{"formula": "KIn3Cr2O8(OH)6", "space_group": "R-3m", "property": "surface energy and band edges", "of": {"face": "(0 1 -1 5)", "terminations": ["O (out of OH), with Cr at 1.44 Å, half a plane of O at 1.59 Å, O at 2.66 Å, O at 3.01 Å, OH at 3.14 Å, KIn2 at 3.27 Å, H (out of OH) at 3.39 Å and O at 3.53 Å beneath it as cut", "O (out of OH), with 2 H at 1.32 Å, Cr at 1.44 Å, 4 O at 1.59 Å, In at 1.70 Å, half a plane of O at 1.82 Å, 2 H at 2.08 Å, O at 2.66 Å, O at 3.01 Å, OH at 3.14 Å, KIn2 at 3.27 Å, H (out of OH) at 3.39 Å and O at 3.53 Å beneath it as cut"]}, "method": {"name": "r²SCAN on a slab", "program": "dft"}, "notes": ["The cut isn't flat, but goes round some atoms.", "The cut breaks 8.0 K–O (2.91 to 3.10 Å) and 3.0 In–O (2.13 to 2.20 Å) bonds per nm², besides 8.0 H···O (2.00 Å) hydrogen bonds, for the two new faces together.", "The slab's two sides differ, so its energy and stress are their means, and any pair of numbers is in the order of the terminations.", "The slab is bare and stoichiometric. A learned potential (PET-OMat) chose its cut.", "The remaining notes are on the crystal's structure and ground state.", "In a chromate or an alkali metal's vanadate, the gap in r²SCAN can be too wide, as four were by 15 to 23% in our tests."], "caution": "Some of these results are doubtful; see the notes after them.", "values": {"mean_surface_energy_J_per_m2": null, "ionisation_energy_eV": null, "electron_affinity_eV": null}, "structure": {"cell": {"a": 7.824, "c": 17.673}, "sites": [["K", "3a", 0, 0, 0], ["In", "9d", 0.5, 0, 0.5], ["Cr", "6c", 0, 0, 0.3169], ["O", "6c", 0, 0, 0.4087], ["O", "18h", 0.1139, 0.8861, 0.7157], ["O", "18h", 0.127, 0.873, 0.1327], ["H", "18h", 0.1385, 0.8615, 0.5519]], "relaxed_in": "r²SCAN", "starting_structure": "a calculated one from the Materials Cloud three-dimensional crystals database, as copied in the data set Massive Atomic Diversity", "slab": {"atoms": 156, "thickness_A": 18.8, "surface_cell": {"a": 7.82, "b": 13.32, "gamma": 72.9}}}, "ground_state": {"method": "r²SCAN", "program": "dft", "energy_above_hull_meV_per_atom": 0, "magnetic_order": "none"}, "notes_on_the_results": {"notes": ["As cut, the slab has an electric field inside, from a polar cut or from charge that passes between its sides, and it wasn't relaxed. Another termination of this face needn't have one. Such a field tilts a slab's levels, and makes its energy depend on its thickness. So its figures are unreliable, and none is given as a value."], "on_the_method": {"known_error": "None applies, since it gives no value."}}, "run_times": {"this_property": ["The learned potential PET-OMat, first guess at the structure, which DFT may not use (26 atoms): 20 s on 4 vCPUs (AMD EPYC).", "The learned potential PET-OMat, screening and relaxations of candidate slabs, 7 runs: from 8 s (at most 128 atoms) to 11 min (at most 128 atoms, 8 faces) on 16 vCPUs, summing to 32 min.", "r²SCAN single point, 17 runs: from 13 s (26 atoms, 42 k-points) to 24 min (208 atoms, 28 k-points, cell with vacuum) on 16 vCPUs (Intel Xeon), summing to 58 min.", "r²SCAN single point, 3 runs: from 19 s (26 atoms, 45 k-points) to 64 s (52 atoms, 4 k-points, cell with vacuum) on 4 vCPUs (Intel Xeon), summing to 1.8 min.", "r²SCAN relaxation in a fixed cell, 3 runs (cell with vacuum): from 44 s (52 atoms, 9 k-points, 6 steps) to 2.2 min (78 atoms, 6 k-points, 10 steps) on 16 vCPUs (Intel Xeon), summing to 4.7 min.", "r²SCAN single point with band energies (78 atoms, 9 k-points, bands at 16 k-points, cell with vacuum): 90 s on 16 vCPUs (Intel Xeon).", "r²SCAN single point with band energies (26 atoms, 3×3×3 k-mesh, bands at 1 k-point): 12 s on 4 vCPUs (Intel Xeon).", "HSE06 single point with band energies (26 atoms, 3×3×3 k-mesh, bands at 2 k-points): 32 s on 16 vCPUs (Intel Xeon).", "HSE06 single point (52 atoms, 4 k-points, cell with vacuum): 96 s on 16 vCPUs (Intel Xeon).", "Together these used 26 vCPU-hours.", "These runs were for 5 cuts of its faces together."]}}